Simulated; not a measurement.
{"series": "Loss of Me from MMe2(OtBu) as a radical, in the gas", "what_changes": "the central atom, M", "about": "These values are gathered from the members' own records, and the series may have further members that aren't given here. A pair of members is compared in the methods that have both. The methods disagree on it if two put it in opposite orders, each by more than any stated margin, and it's otherwise too close to tell if one is within that margin. Signs are counted likewise. A percentage is null where the mean size is within the margin. Agreement between methods doesn't show that they're right.", "quantities": [{"quantity": "the reaction's enthalpy at 298 K, in kJ/mol", "methods_and_checks": ["Single points, in Gaussian bases, on PBE0-D3(BJ) structures, with shared vibrational and spin–orbit terms. CCSD(T) is in a triple-zeta basis, with MP2's correction to quadruple zeta. A member may never have been made. The check that follows covers only the members that are marked as within it. On 36 measured main-group bond enthalpies (nearly all to H, halogens or alkyls, and none of them to Ga or In), ωB97M-V is off by a mean of 10 kJ/mol (3.1%), and passes the marks that were set beforehand."], "members": [{"member": "BMe2(OtBu)", "ωB97M-V": 424.5, "PBE0-D3(BJ)": 403.6, "r²SCAN-D4": 382.4, "ωB97M(2)": 420.7, "CCSD(T)": 413.1}, {"member": "AlMe2(OtBu)", "ωB97M-V": 357.2, "PBE0-D3(BJ)": 331.4, "r²SCAN-D4": 318.4, "ωB97M(2)": 350.7, "CCSD(T)": 344.7}, {"member": "GaMe2(OtBu)", "ωB97M-V": 311.7, "PBE0-D3(BJ)": 300.0, "r²SCAN-D4": 283.2, "ωB97M(2)": 314.7, "CCSD(T)": 313.9}, {"member": "InMe2(OtBu)", "ωB97M-V": 263.6, "PBE0-D3(BJ)": 248.0, "r²SCAN-D4": 228.3, "ωB97M(2)": 262.7, "CCSD(T)": 258.3}], "agreement": {"margin": 4.0, "all methods": {"on_each_member's_sign": {"agree": 4, "disagree": 0}, "on_each_pair's_order": {"agree": 6, "disagree": 0}}, "PBE0-D3(BJ) against ωB97M-V": {"on_each_member's_sign": {"agree": 4, "disagree": 0}, "on_each_pair's_order": {"agree": 6, "disagree": 0}, "mean_difference": -18.5, "mean_absolute_difference_as_percent_of_the_mean_size": 5.5, "mean_absolute_difference_in_changes_between_members_as_percent_of_their_mean_size": 9.0}, "r²SCAN-D4 against ωB97M-V": {"on_each_member's_sign": {"agree": 4, "disagree": 0}, "on_each_pair's_order": {"agree": 6, "disagree": 0}, "mean_difference": -36.2, "mean_absolute_difference_as_percent_of_the_mean_size": 10.7, "mean_absolute_difference_in_changes_between_members_as_percent_of_their_mean_size": 8.4}, "ωB97M(2) against ωB97M-V": {"on_each_member's_sign": {"agree": 4, "disagree": 0}, "on_each_pair's_order": {"agree": 6, "disagree": 0}, "mean_difference": -2.05, "mean_absolute_difference_as_percent_of_the_mean_size": 1.0, "mean_absolute_difference_in_changes_between_members_as_percent_of_their_mean_size": 5.9}, "CCSD(T) against ωB97M-V": {"on_each_member's_sign": {"agree": 4, "disagree": 0}, "on_each_pair's_order": {"agree": 6, "disagree": 0}, "mean_difference": -6.75, "mean_absolute_difference_as_percent_of_the_mean_size": 2.3, "mean_absolute_difference_in_changes_between_members_as_percent_of_their_mean_size": 9.5}}}, {"quantity": "the length of the bond that breaks, in Å", "methods_and_checks": ["Relaxed in PBE0-D3(BJ), in the DFT code. On 33 measured gas-phase bond lengths, PBE0-D3(BJ) is off by a mean of 0.009 Å (0.5%), and passes the marks that were set beforehand."], "members": [{"member": "BMe2(OtBu)", "PBE0-D3(BJ)": 1.58}, {"member": "AlMe2(OtBu)", "PBE0-D3(BJ)": 1.953}, {"member": "GaMe2(OtBu)", "PBE0-D3(BJ)": 1.956}, {"member": "InMe2(OtBu)", "PBE0-D3(BJ)": 2.148}]}]}